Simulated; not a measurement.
{"formula": "TaRhAu2", "space_group": "I-4m2", "property": "electric field gradients and quadrupole couplings", "method": {"name": "r²SCAN", "program": "dft", "known_error": "These runs use's own PAW data, which differ from the ground state's."}, "notes": ["The gradients are for atoms at rest. Vzz is the tensor's principal value of largest size. A coupling is the size of eQVzz/h, for the isotope's tabulated quadrupole moment Q (Stone, IAEA, INDC(NDS)-0833, 2021). A site's number counts its element's sites in the structure's order.", "Spin–orbit coupling is left out, which can move the gradients at and beside Ta and Au. In our tests it moved some heavy elements' by next to nothing, and Bi's in Bi₂Se₃ by over half."], "caution": "Some of these results are doubtful; see the notes after them.", "structure": {"cell": {"a": 3.991, "c": 8.094}, "sites": [["Ta", "2a", 0, 0, 0], ["Rh", "2c", 0, 0.5, 0.25], ["Au", "2b", 0, 0, 0.5], ["Au", "2d", 0, 0.5, 0.75]], "relaxed_in": "r²SCAN", "starting_structure": "a calculated one from the Alexandria database"}, "values": {"sites": {"Ta": {"Vzz_1e21_V_per_m2": 4.16, "asymmetry": 0.0, "isotope": "181Ta", "quadrupole_coupling_size_MHz": 319, "highest_NQR_line_MHz": 68.4}, "Rh": {"Vzz_1e21_V_per_m2": -3.06, "asymmetry": 0.0}, "Au1": {"Vzz_1e21_V_per_m2": 1.35, "asymmetry": 0.0, "Vzz_axis": "along c", "isotope": "197Au", "quadrupole_coupling_size_MHz": 17.9, "highest_NQR_line_MHz": 8.95}, "Au2": {"Vzz_1e21_V_per_m2": -2.32, "asymmetry": 0.0, "Vzz_axis": "along c", "isotope": "197Au", "quadrupole_coupling_size_MHz": 30.7, "highest_NQR_line_MHz": 15.4}}}, "ground_state": {"method": "r²SCAN", "program": "dft", "energy_above_hull_meV_per_atom": 78, "magnetic_order": "none"}, "notes_on_the_results": {"notes": ["By Löwdin's projections in the DFT code, Au1's d orbitals hold 9.56 electrons, and dxy + dx²−y² − (dxz + dyz)/2 − dz² is −0.07, with z along the axis of Vzz; Au2's d orbitals hold 9.52 electrons, and dxy + dx²−y² − (dxz + dyz)/2 − dz² is +0.01, with z along the axis of Vzz. These counts move charge from anions to cations, so they compare only between sites with like neighbours, and to about 0.03 electron. A positive imbalance makes Vzz more positive, but uneven p orbitals, which aren't counted, often outweigh it.", "The gradient at Au1 and Au2 is less sure than the known error says. Those of linear gold(I) were 11 to 38% too small, and those of square-planar gold(III) up to 1.9 mm/s off, most of all where the measured one is near zero.", "At Ta and Rh, a coarser mesh of k-points may change the gradient by up to a quarter, or by 0.04 × 10²¹ V/m² where it is small."]}, "run_times": {"this_property": ["r²SCAN single point with electric field gradients (4 atoms, 16,000 k-points): 2.7 min on 4 vCPUs (Intel Xeon).", "r²SCAN single point with electric field gradients on a coarser k-mesh as a check (4 atoms, 6,615 k-points): 71 s on 4 vCPUs (Intel Xeon).", "r²SCAN single point (4 atoms, 3,200 k-points): 38 s on 4 vCPUs (Intel Xeon).", "Together these used 18 vCPU-minutes."]}}